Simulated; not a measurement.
{"material": "amorphous SiO₂/largely crystalline HfO₂ with an oxide layer of 50% Ba and 50% Dy", "family": "dipole layers between amorphous silica and largely crystalline hafnia", "design": {"dopant": "Dy", "codopant": "Ba", "share": 50}, "added_cations_1e14_per_cm2": {"Ba": 3.63, "Dy": 3.63}, "method": "Learned potentials made this structure. NEP89 quenched the two films, and PET-MAD relaxed them, and then, with every mass set to 25 u, melted the middle of the stack at 5000 K, held it at 3200 K for 4.5 ps, cooled it to 1400 K in 9 ps and then to 100 K, and relaxed it. r²SCAN in our DFT code at 500 eV (PAW, Γ point, dipole correction) then relaxed it for up to 12 steps, towards 0.12 eV/Å. Atoms tagged 0 stayed where the potentials put them, and those tagged 2 moved as one body. The undoped stacks' and crystalline oxides' values were calculated beforehand in our DFT code, with the same PAW files. A threshold shift is the vacuum step of a blank, which is the same stack with a layer of HfO₂, less this stack's. The learned potential is poor for open 4f shells, so it melted Y in place of Dy, and only the DFT relaxation tells the two apart. There Dy is trivalent, with its 4f electrons held in the core, so their levels are left out of the gap.", "check_against_measurements": "This method missed its check: for six elements, differences between mean shifts were 0.32 V off, where 0.25 was allowed and predicting no change gives 0.44. That supports a large change's direction, and not its size. The other quantities are unchecked. No measured shift was compared for Ba. Measured with Dy alone, in other stacks: about −0.25 V from a 1 nm cap, of which an unknown share reached the interface (Van Elshocht et al., Journal of Vacuum Science and Technology B 27, 209, 2009).", "limits": "There is no silicon channel, gate metal or fixed charge, and the layer was put at the interface by hand. The potentials have no explicit long-range electrostatics. PET-MAD's energies favour large dipoles more than r²SCAN's do, so it probably exaggerates differences between layers. The slab's free faces can set its gap. The melt's height is fixed by an assumed volume for each oxide, which the added thickness mostly repeats.", "note": "This is one small glass. Its step scatters from glass to glass by 0.6 to 1.2 V, depending on the layer, so only the mean of many is a prediction. A state's shares are as our DFT code divides it among the atoms, and another division would give other shares.", "caution": "Some of these results are doubtful; see the notes after them.", "zero_of_the_shifts": "The blank only adds HfO₂ to HfO₂, which should shift nothing, yet its vacuum step lies 0.26 ± 0.05 V from that of the stack with no layer, for an unknown cause. So the zero of these shifts is unsure by about that much, and those from the blank were mostly more negative than the measured ones.", "threshold_shift_of_all_cells_V": {"mean": -0.98, "standard_error": 0.08, "cells": 128, "mean_from_the_stack_with_no_layer": -0.715}, "r2SCAN": {"vacuum_step_hafnia_less_silica_eV": -1.048, "slab_gap_eV": 4.078, "highest_filled_state_shares": {"O": 0.95, "Si": 0.04, "Hf": 0.0, "Dy": 0.01, "Ba": 0.0}, "lowest_empty_state_shares": {"O": 0.4, "Si": 0.0, "Hf": 0.6, "Dy": 0.0, "Ba": 0.0}, "threshold_shift_V": -0.579, "largest_force_left_eV_per_angstrom": 0.327, "dopants": {"Ba": {"effective_coordination_number": 6.27, "oxygen_bond_angstrom": 2.732, "share_of_its_oxygens_on_Si": 0.62, "share_of_its_oxygens_on_Hf": 0.42}, "Dy": {"effective_coordination_number": 6.05, "oxygen_bond_angstrom": 2.296, "share_of_its_oxygens_on_Si": 0.35, "share_of_its_oxygens_on_Hf": 0.65}}, "Si_O_Si_bridges": 43, "oxygens_on_one_Si": 10, "O_O_bonds": 0}, "structure_from_the_learned_potentials": {"cell_angstrom": [10.5, 10.5, 30.0], "elements": "O O O Si O Si Si Si O O O O O O Si O Si Si O O O O O O Si O Si O O Si Si Si O Si O O O Si Si O O O O O O O O Si O O O Si O Si O O O O O O Si O Si O Si O Si O Si O Si O O O O O O O Hf O O O O O O Hf Hf Hf O Hf O Hf O O Hf O O O O O O O O O O Hf O O Hf O O O O Hf O Hf Hf O O O O Hf O Hf O O Hf O O O Hf Hf O O Hf Hf Hf Hf O Hf Hf O O Hf Dy Ba O O O Dy O O Ba O Dy O O O Ba Dy Ba O", "tags": "101000111111111001111000110001010101111100111011101011100000001001110000112112112122122211111222121211211222112211112222212112211111212222212221111111111111111111", "positions_angstrom": [[7.413, 8.473, 12.558], [4.009, 0.845, 6.083], [1.38, 7.644, 13.212], [4.506, 9.771, 6.198], [3.148, 3.468, 6.551], [2.521, 4.906, 7.147], [3.389, 4.904, 10.088], [8.421, 3.051, 9.358], [5.607, 1.733, 10.946], [2.581, 4.768, 13.388], [8.807, 2.523, 13.537], [9.89, 9.325, 12.462], [1.978, 4.527, 10.753], [9.431, 6.821, 12.145], [5.099, 0.875, 14.394], [4.399, 2.02, 8.443], [7.486, 9.611, 6.39], [5.338, 2.63, 9.629], [1.427, 1.955, 14.947], [1.94, 2.427, 12.328], [7.737, 0.311, 11.684], [7.993, 0.663, 6.248], [10.472, 0.589, 6.633], [8.596, 8.468, 5.975], [6.106, 0.295, 11.433], [6.567, 6.432, 11.485], [9.773, 7.464, 6.531], [3.448, 8.718, 5.487], [9.188, 4.302, 8.661], [2.353, 1.608, 13.681], [3.411, 1.947, 7.146], [6.798, 8.09, 14.095], [0.634, 7.739, 5.642], [9.104, 3.543, 12.386], [2.069, 1.305, 7.804], [2.247, 0.018, 13.434], [4.039, 6.126, 10.875], [8.456, 9.371, 11.675], [1.655, 4.032, 12.293], [0.065, 4.274, 12.537], [2.666, 6.396, 6.439], [0.243, 10.16, 9.028], [8.756, 8.827, 10.18], [4.501, 3.773, 10.386], [3.974, 2.031, 13.958], [9.349, 5.873, 6.458], [5.932, 9.906, 10.086], [0.215, 7.873, 12.161], [0.674, 8.0, 10.585], [8.902, 1.745, 8.527], [6.796, 3.164, 9.144], [9.834, 4.478, 7.172], [4.609, 8.396, 11.583], [7.91, 6.326, 12.474], [8.911, 2.938, 10.874], [1.863, 9.152, 7.327], [10.144, 7.732, 8.108], [6.03, 9.548, 5.617], [9.42, 3.087, 6.367], [0.948, 4.583, 7.321], [9.185, 1.55, 6.926], [3.348, 5.159, 8.504], [5.26, 7.189, 10.781], [7.209, 9.273, 7.952], [2.166, 7.961, 6.213], [7.957, 4.703, 12.479], [10.219, 8.666, 9.441], [7.58, 6.603, 14.101], [1.078, 0.036, 7.688], [4.611, 9.432, 7.796], [5.838, 8.989, 8.75], [5.655, 7.423, 9.139], [2.967, 0.671, 20.52], [2.886, 7.41, 19.631], [1.656, 4.24, 24.461], [6.144, 10.01, 18.635], [6.116, 4.186, 20.878], [4.095, 0.731, 24.51], [9.636, 0.742, 19.206], [8.494, 2.643, 19.162], [1.691, 2.493, 22.504], [5.882, 7.804, 17.13], [1.655, 0.74, 24.457], [6.908, 7.734, 24.461], [0.436, 0.878, 20.808], [5.532, 4.234, 22.987], [0.284, 4.237, 22.985], [8.201, 5.983, 24.085], [0.466, 4.152, 20.765], [6.972, 2.361, 20.436], [5.536, 5.821, 18.835], [1.78, 5.845, 20.332], [3.039, 4.284, 20.038], [4.098, 4.233, 24.511], [5.532, 0.732, 22.988], [9.345, 0.736, 24.513], [4.375, 10.241, 15.252], [1.693, 9.485, 22.503], [8.15, 7.673, 20.591], [9.348, 4.235, 24.511], [3.481, 9.558, 18.579], [8.293, 5.536, 19.161], [9.664, 2.488, 22.695], [5.862, 2.339, 18.704], [0.504, 2.402, 18.662], [8.199, 9.483, 24.086], [9.669, 9.488, 22.697], [4.416, 2.483, 22.698], [7.099, 9.426, 20.416], [0.565, 5.791, 18.666], [6.942, 5.986, 22.502], [9.667, 5.985, 22.692], [0.658, 7.706, 20.842], [4.426, 4.155, 18.284], [5.674, 7.841, 20.861], [9.797, 4.156, 18.674], [8.198, 2.485, 24.088], [4.417, 9.482, 22.695], [6.944, 9.479, 22.504], [6.907, 4.237, 24.458], [1.657, 7.734, 24.455], [4.505, 0.713, 19.161], [1.693, 5.982, 22.499], [7.426, 9.266, 17.128], [2.764, 7.954, 16.275], [4.418, 5.983, 22.695], [0.281, 0.738, 22.988], [8.215, 0.688, 20.683], [5.668, 0.753, 20.866], [5.427, 0.089, 12.916], [2.014, 9.307, 20.201], [1.857, 2.446, 20.213], [9.349, 7.733, 24.508], [8.854, 4.184, 16.916], [0.284, 7.734, 22.983], [5.536, 7.732, 22.988], [2.948, 5.982, 24.083], [2.947, 2.484, 24.086], [4.097, 7.732, 24.512], [6.762, 6.147, 20.434], [2.949, 9.481, 24.085], [6.941, 2.483, 22.505], [6.904, 0.734, 24.458], [3.943, 7.508, 17.751], [7.303, 2.485, 16.847], [2.131, 0.027, 16.531], [7.423, 9.204, 15.078], [8.579, 0.642, 17.072], [8.603, 7.623, 17.135], [9.71, 7.62, 19.084], [3.311, 2.254, 18.485], [0.64, 9.65, 18.815], [5.156, 4.408, 13.423], [8.566, 9.478, 18.938], [7.176, 5.906, 17.113], [5.278, 7.66, 14.188], [3.345, 5.515, 17.365], [5.802, 4.175, 16.717], [9.637, 0.595, 14.477], [3.541, 8.77, 13.439], [1.427, 5.9, 15.414], [6.327, 1.644, 15.083]]}, "structure_after_r2SCAN": {"cell_angstrom": [10.5, 10.5, 30.0], "elements": "O O O Si O Si Si Si O O O O O O Si O Si Si O O O O O O Si O Si O O Si Si Si O Si O O O Si Si O O O O O O O O Si O O O Si O Si O O O O O O Si O Si O Si O Si O Si O Si O O O O O O O Hf O O O O O O Hf Hf Hf O Hf O Hf O O Hf O O O O O O O O O O Hf O O Hf O O O O Hf O Hf Hf O O O O Hf O Hf O O Hf O O O Hf Hf O O Hf Hf Hf Hf O Hf Hf O O Hf Dy Ba O O O Dy O O Ba O Dy O O O Ba Dy Ba O", "tags": "101000111111111001111000110001010101111100111011101011100000001001110000112112112122122211111222121211211222112211112222212112211111212222212221111111111111111111", "positions_angstrom": [[7.361, 8.289, 12.261], [4.009, 0.845, 6.083], [1.314, 7.497, 13.087], [4.506, 9.771, 6.198], [3.148, 3.468, 6.551], [2.521, 4.906, 7.147], [3.322, 4.86, 10.064], [8.401, 3.056, 9.355], [5.746, 1.79, 10.891], [2.598, 4.606, 13.08], [8.756, 2.676, 13.717], [9.85, 9.152, 12.326], [1.834, 4.452, 10.53], [9.375, 6.693, 11.934], [5.088, 0.864, 14.118], [4.399, 2.02, 8.443], [7.486, 9.611, 6.39], [5.346, 2.675, 9.596], [1.438, 2.134, 14.596], [1.833, 2.3, 11.988], [7.797, 0.25, 11.666], [7.993, 0.663, 6.248], [10.472, 0.589, 6.633], [8.596, 8.468, 5.975], [6.173, 0.33, 11.347], [6.403, 6.281, 11.42], [9.773, 7.464, 6.531], [3.448, 8.718, 5.487], [9.188, 4.302, 8.661], [2.348, 1.628, 13.381], [3.411, 1.947, 7.146], [6.748, 8.147, 13.865], [0.634, 7.739, 5.642], [9.016, 3.561, 12.409], [2.069, 1.305, 7.804], [2.18, 0.017, 13.313], [3.893, 6.112, 10.843], [8.434, 9.282, 11.535], [1.582, 3.917, 12.058], [0.022, 4.184, 12.456], [2.666, 6.396, 6.439], [0.243, 10.16, 9.028], [8.746, 8.803, 10.046], [4.446, 3.745, 10.392], [3.953, 1.974, 13.61], [9.349, 5.873, 6.458], [5.949, 9.92, 10.055], [0.173, 7.71, 12.017], [0.696, 7.935, 10.487], [8.902, 1.745, 8.527], [6.787, 3.231, 9.077], [9.834, 4.478, 7.172], [4.489, 8.37, 11.489], [7.815, 6.336, 12.316], [8.797, 2.885, 10.915], [1.863, 9.152, 7.327], [10.144, 7.732, 8.108], [6.03, 9.548, 5.617], [9.42, 3.087, 6.367], [0.948, 4.583, 7.321], [9.185, 1.55, 6.926], [3.348, 5.159, 8.504], [5.14, 7.143, 10.734], [7.209, 9.273, 7.952], [2.166, 7.961, 6.213], [7.888, 4.713, 12.469], [10.239, 8.663, 9.399], [7.572, 6.677, 13.976], [1.078, 0.036, 7.688], [4.611, 9.432, 7.796], [5.838, 8.989, 8.75], [5.655, 7.423, 9.139], [3.255, 0.683, 19.767], [3.226, 7.362, 18.866], [1.969, 4.268, 23.74], [6.472, 10.062, 17.974], [6.399, 4.225, 20.144], [4.408, 0.759, 23.79], [9.913, 0.824, 18.581], [8.795, 2.708, 18.448], [2.004, 2.521, 21.783], [6.258, 7.861, 16.5], [1.968, 0.768, 23.736], [7.221, 7.762, 23.741], [0.716, 0.979, 20.124], [5.846, 4.262, 22.267], [0.597, 4.265, 22.264], [8.514, 6.011, 23.364], [0.78, 4.19, 20.043], [7.24, 2.406, 19.689], [5.865, 5.854, 18.11], [2.116, 5.847, 19.622], [3.372, 4.296, 19.319], [4.411, 4.261, 23.791], [5.845, 0.76, 22.268], [9.658, 0.764, 23.792], [4.428, 10.293, 15.085], [2.006, 9.513, 21.782], [8.456, 7.708, 19.905], [9.661, 4.263, 23.79], [3.815, 9.526, 17.914], [8.635, 5.59, 18.485], [9.977, 2.516, 21.974], [6.158, 2.389, 17.96], [0.816, 2.416, 17.952], [8.512, 9.511, 23.366], [9.982, 9.516, 21.977], [4.729, 2.511, 21.977], [7.404, 9.46, 19.735], [0.904, 5.826, 17.957], [7.256, 6.014, 21.781], [9.98, 6.013, 21.971], [1.022, 7.698, 20.142], [4.813, 4.181, 17.577], [5.978, 7.876, 20.14], [10.111, 4.207, 18.016], [8.511, 2.513, 23.367], [4.73, 9.51, 21.974], [7.257, 9.507, 21.783], [7.22, 4.265, 23.737], [1.97, 7.762, 23.734], [4.814, 0.744, 18.41], [2.006, 6.01, 21.778], [7.763, 9.356, 16.547], [2.939, 7.977, 15.613], [4.731, 6.011, 21.974], [0.594, 0.766, 22.267], [8.482, 0.76, 20.002], [5.937, 0.804, 20.142], [5.424, 0.005, 12.735], [2.389, 9.264, 19.511], [2.18, 2.464, 19.489], [9.662, 7.761, 23.787], [9.308, 4.363, 16.212], [0.597, 7.762, 22.262], [5.849, 7.76, 22.267], [3.261, 6.01, 23.363], [3.26, 2.512, 23.365], [4.41, 7.76, 23.791], [7.067, 6.183, 19.713], [3.262, 9.509, 23.365], [7.254, 2.511, 21.784], [7.217, 0.762, 23.737], [4.245, 7.541, 16.987], [7.763, 2.619, 15.911], [2.191, 0.246, 16.186], [7.486, 9.396, 14.545], [8.908, 0.698, 16.421], [8.994, 7.731, 16.45], [10.037, 7.656, 18.428], [3.598, 2.276, 17.761], [0.958, 9.643, 18.223], [5.16, 4.363, 13.342], [8.913, 9.53, 18.318], [7.56, 5.994, 16.386], [5.254, 7.678, 13.968], [3.728, 5.502, 16.586], [6.21, 4.256, 15.996], [9.906, 0.538, 13.976], [3.38, 8.648, 13.395], [1.447, 5.689, 15.078], [6.302, 1.727, 14.65]]}, "notes_on_the_results": {"known_limit": "Where our DFT code holds a lanthanide's 4f shell in the core, it uses pslibrary's PAW files with an added f projector. That projector was set by agreement with VASP, so a repeat in VASP isn't wholly independent. "}, "run_times": ["melt and quench of 2 cells with the learned potential PET-MAD, 64 runs (162 atoms): 2,044 to 5,319 s each on 4 vCPUs (AMD EPYC, Intel Xeon).", "r²SCAN relaxation in our DFT code, 128 runs (162 atoms): 120 to 1,355 s each on 16 vCPUs (AMD EPYC, Intel Xeon).", "HSE06 single point in our DFT code, 4 runs (162 atoms): 487 to 841 s each on 16 vCPUs (AMD EPYC)."]}